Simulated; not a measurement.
{"formula": "Ni5Pt3", "space_group": "Cmmm", "property": "surface energy and work function", "of": {"face": "(2 2 1)", "termination": "Ni5Pt3, with Ni5Pt3 at 2.13 Å beneath it as cut"}, "method": {"name": "r²SCAN on a slab", "program": "dft", "known_error": "In our r²SCAN tests on four faces of Fe and Ni, work functions were 0.25 to 1.0 eV too low, and Fe's mean surface energy matched measurement; other magnets' are untested."}, "notes": ["The slab was started in the crystal's magnetic order, and no other was tried at the face.", "The surface stress is rough: in our test on one face of a metal, it went from 0.8 to 1.9 N/m with the mesh and the thickness.", "The moments are sizes, for each element's outermost atoms, however deep those lie. Each is within a sphere whose radius is about 0.4 of its atom's shortest bond, so a change in that bond at the face changes the value by that alone.", "The cut breaks 29.7 Ni–Pt (2.53 to 2.65 Å), 17.0 Ni–Ni (2.59 to 2.64 Å) and 4.2 Pt–Pt (2.70 Å) bonds per nm², for the two new faces together.", "The slab is bare and stoichiometric. A learned potential (PET-OMat) chose its cut and starting positions, from which r²SCAN relaxed it. A reconstruction may have been missed, and no other thickness was tried.", "The values leave out spin–orbit coupling.", "The remaining notes are on the crystal's structure and ground state.", "r²SCAN can give a metal moments that are too large, or that the real one lacks, and can choose the wrong order."], "values": {"surface_energy_J_per_m2": 1.78, "work_function_eV": 4.97, "tensile_surface_stress_averaged_over_directions_N_per_m": 2.3, "outer_atoms_move_out_from_slab_middle_A": {"Pt": 0.01, "Ni": -0.04}, "moment_within_spheres_of_topmost_atoms_μB": {"Pt": 0.34, "Ni": 1.02}, "their_moment_within_spheres_in_the_crystal_μB": {"Pt": 0.4, "Ni": 0.93}}, "structure": {"cell": {"a": 7.197, "b": 7.467, "c": 3.736}, "sites": [["Ni", "2a", 0, 0, 0], ["Ni", "4e", 0.25, 0.25, 0], ["Ni", "4h", 0.2504, 0, 0.5], ["Pt", "2b", 0.5, 0, 0], ["Pt", "4j", 0, 0.2387, 0.5]], "relaxed_in": "r²SCAN", "starting_structure": "a calculated one from the Alexandria database", "slab": {"atoms": 40, "thickness_A": 10.6, "surface_cell": {"a": 5.19, "b": 9.09, "gamma": 88.8}}}, "ground_state": {"method": "r²SCAN", "program": "dft", "energy_above_hull_meV_per_atom": 13, "magnetic_order": "ferromagnetic"}, "run_times": {"this_property": ["The learned potential PET-OMat, first guess at the structure, which DFT may not use (8 atoms): 8 s on 4 vCPUs (AMD EPYC).", "The learned potential PET-OMat, screening and relaxations of candidate slabs, 3 runs (at most 96 atoms): from 33 s (1 face) to 2.2 min (12 faces) on 16 vCPUs (Intel Xeon), summing to 3.4 min.", "r²SCAN relaxation in a fixed cell, 4 runs (spin-polarised, cell with vacuum): from 97 s (40 atoms, 28 k-points, 4 steps) to 2.0 min (32 atoms, 35 k-points, 5 steps) on 16 vCPUs, summing to 7.3 min.", "r²SCAN single point, 8 runs (spin-polarised): from 17 s (8 atoms, 2,178 k-points) to 5.3 min (40 atoms, 66 k-points, cell with vacuum) on 16 vCPUs, summing to 15 min.", "Together these used 6.9 vCPU-hours.", "These runs were for 4 cuts of its faces together."]}}